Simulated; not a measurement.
{"formula": "Cs2AgCl3", "space_group": "Pnma", "property": "surface energy and band edges", "of": {"face": "(0 1 2)", "termination": "Ag (out of AgCl2), with Cl at 0.45 Å, Cs at 0.92 Å, 2 Cl (out of AgCl2) at 1.17 Å, Cs at 1.36 Å, Cs at 1.65 Å, AgCl2 at 1.85 Å, Cs at 2.08 Å, Cl at 2.33 Å, Cl at 2.56 Å, Cs at 2.81 Å, AgCl2 at 3.04 Å and Cs at 3.25 Å beneath it as cut"}, "method": {"name": "r²SCAN+rVV10 on a slab", "program": "dft"}, "notes": ["The cut isn't flat, but goes round some atoms.", "The cut breaks 10.3 Cs–Cl (3.44 to 3.52 Å) and 1.9 Ag–Cl (2.60 Å) bonds per nm², for the two new faces together.", "The slab is bare and stoichiometric. A learned potential (PET-OMat) chose its cut and starting positions, from which r²SCAN+rVV10 relaxed it.", "The remaining notes are on the crystal's structure and ground state.", "r²SCAN+rVV10 puts Cu's and Ag's filled d levels too high, so such a compound's gap is typically 1 to 2 eV too narrow, and can close."], "caution": "Some of these results are doubtful; see the notes after them.", "structure": {"cell": {"a": 13.087, "b": 4.513, "c": 13.685}, "sites": [["Cs", "4c", 0.0127, 0.25, 0.173], ["Cs", "4c", 0.1732, 0.25, 0.5188], ["Ag", "4c", 0.2544, 0.25, 0.8005], ["Cl", "4c", 0.137, 0.25, 0.951], ["Cl", "4c", 0.2765, 0.25, 0.2106], ["Cl", "4c", 0.4421, 0.25, 0.8595]], "relaxed_in": "r²SCAN+rVV10", "starting_structure": "a measured one from the Crystallography Open Database", "slab": {"atoms": 72, "thickness_A": 11.3, "surface_cell": {"a": 13.09, "b": 16.39, "gamma": 90.0}}}, "values": {"surface_energy_J_per_m2": null, "ionisation_energy_eV": null, "electron_affinity_eV": null}, "ground_state": {"method": "r²SCAN+rVV10", "program": "dft", "energy_above_hull_meV_per_atom": 6, "magnetic_order": "none"}, "notes_on_the_results": {"notes": ["More than 3.5 Å below the face, neighbouring atoms move 0.5 Å against each other as the slab relaxes, so it may no longer be a piece of this crystal. So its figures are unreliable, and none is given as a value."], "on_the_method": {"known_error": "None applies, since it gives no value."}}, "run_times": {"this_property": ["The learned potential PET-OMat, first guess at the structure, which DFT may not use (24 atoms): 8 s on 4 vCPUs (Intel Xeon).", "The learned potential PET-OMat, screening and relaxations of candidate slabs, 3 runs (at most 128 atoms): from 42 s (1 face) to 7.0 min (13 faces) on 16 vCPUs (AMD EPYC), summing to 8.8 min.", "r²SCAN+rVV10 relaxation in a fixed cell, 7 runs (cell with vacuum): from 22 s (24 atoms, 8 k-points, 5 steps) to 2.4 min (120 atoms, 2 k-points, 7 steps) on 16 vCPUs (AMD EPYC), summing to 7.0 min.", "r²SCAN+rVV10 single point, 9 runs: from 11 s (24 atoms, 28 k-points) to 1.9 min (120 atoms, 4 k-points, cell with vacuum) on 16 vCPUs (AMD EPYC), summing to 5.7 min.", "r²SCAN+rVV10 single point, 4 runs (24 atoms): from 17 s (3 k-points, cell with vacuum) to 28 s (20 k-points) on 4 vCPUs (AMD EPYC), summing to 93 s.", "r²SCAN+rVV10 single point with band energies, 3 runs (cell with vacuum): from 52 s (48 atoms, 10 k-points, bands at 18 k-points) to 6.4 min (120 atoms, 4 k-points, bands at 12 k-points) on 16 vCPUs (AMD EPYC), summing to 8.2 min.", "r²SCAN+rVV10 single point with band energies, 2 runs (24 atoms, bands at 1 k-point): 14 s (6 k-points) and 19 s (12 k-points) on 4 vCPUs (AMD EPYC).", "HSE06 single point (24 atoms, 6 k-points): 17 s on 32 vCPUs (AMD EPYC).", "HSE06 single point, 3 runs (cell with vacuum): from 28 s (24 atoms, 3 k-points) to 1.7 min (72 atoms, 1 k-point) on 16 vCPUs, summing to 2.7 min.", "Together these used 8.9 vCPU-hours.", "These runs were for 4 cuts of its faces together."]}}